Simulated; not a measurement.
{"formula": "MnGeAsO", "space_group": "P4/nmm", "property": "relaxed structure and formation energy", "method": {"name": "r²SCAN+rVV10", "program": "dft", "known_error": "On layered crystals in our tests, it missed measured formation enthalpies by 0.08 eV per atom and volumes by 1.9% on average. Its competing phases and elements may have used one too. Put on one zero, their energies agreed within 0.13 meV per atom in nine of ten, but about one magnetic run in fifty ended in another state."}, "notes": ["The hull is built from a list of measured and predicted phases of these elements, in the same method. Most of those were relaxed by a learned potential and then loosely by DFT, which in a few left the potential's cell as it was.", "In our tests the cohesive energies of 22 transition metals missed by 0.4 eV per atom on average, and a compound carries its elements' errors in proportion.", "The states at the Fermi level are averaged over about 0.1 eV.", "r²SCAN+rVV10 can give a metal moments that are too large, or that the real one lacks, and can choose the wrong order."], "caution": "Some of these results are doubtful; see the notes after them.", "values": {"formation_energy_eV_per_atom": -0.537, "energy_above_hull_meV_per_atom": 471, "cohesive_energy_eV_per_atom": 3.89, "band_gap_eV": 0.0, "states_at_fermi_level_per_eV_per_atom": 0.37, "unenhanced_sommerfeld_coefficient_mJ_per_K2_per_mol_of_atoms": 0.87, "density_g_per_cm3": 5.5, "volume_Å3_per_atom": 16.5, "magnetic_order": "antiferromagnetic", "kind_of_order_is_decided_in_this_method": true, "net_moment_μB_per_formula_unit": 0.0, "dimensions_of_bonding": 2, "is_polar": false, "nearest_neighbours_Å": {"Ge–O": 2.08, "Mn–As": 2.45}, "neighbours": {"Mn": "4 As at 2.45 Å and 4 Mn at 2.56 Å [MnAs₄ tetrahedron, angles 95 to 117°]", "Ge": "4 O at 2.08 Å [GeO₄, all to one side, with angles of 76 and 121°]", "As": "4 Mn at 2.45 Å", "O": "4 Ge at 2.08 Å"}, "shortest_distances_of_other_pairs_Å": {"Ge–Ge": 3.28}, "lowest_mixture_of_other_formulas": [{"formula": "Mn3O4", "space_group": "I4_1/amd", "share_of_atoms": 0.438, "formation_energy_eV_per_atom": -2.125}, {"formula": "GeAs", "space_group": "C2/m", "share_of_atoms": 0.375, "formation_energy_eV_per_atom": -0.056, "structure_is_from": "the Materials Project"}, {"formula": "MnAs", "space_group": "P6_3/mmc", "share_of_atoms": 0.125, "formation_energy_eV_per_atom": -0.459, "structure_is_from": "the Materials Project"}, {"formula": "Ge", "share_of_atoms": 0.062}], "energy_above_that_mixture_meV_per_atom": 471}, "structure": {"origin_choice": 2, "cell": {"a": 3.622, "c": 10.066}, "sites": [["Mn", "2a", 0.75, 0.25, 0], ["Ge", "2c", 0.25, 0.25, 0.3981], ["As", "2c", 0.25, 0.25, 0.8354], ["O", "2b", 0.75, 0.25, 0.5]], "relaxed_in": "r²SCAN+rVV10", "before_relaxation": {"source": "a calculated one from the Open Quantum Materials Database", "space_group": "P4/nmm", "origin_choice": 2, "cell": {"a": 3.988, "c": 8.774}, "sites": [["Mn", "2a", 0.75, 0.25, 0], ["Ge", "2c", 0.25, 0.25, 0.3981], ["As", "2c", 0.25, 0.25, 0.8202], ["O", "2b", 0.75, 0.25, 0.5]]}}, "notes_on_the_results": {"notes": ["DFT reaches this structure both by itself and after a learned potential has taken the relaxation's first steps. No distortion of lower symmetry was looked for, except any that an order of spins or orbitals brings, so the crystal may be unstable against one.", "In a separate calculation of its elastic constants at 0 K, a strain lowered the structure's energy, so it came out mechanically unstable. These values are for it undistorted.", "The crystal's relaxation moved far from the starting structure.", "The strongest bonds, judged by their lengths, form layers, and the shortest contact between those is Ge–As at 3.48 Å.", "The formation energy is relative to antiferromagnetic δ-Mn (lower in r²SCAN+rVV10 than its usual form), diamond Ge, grey As and O₂ molecules.", "Another structure of this formula, one from OQMD in space group P4/nmm too but with its atoms arranged differently, lies 130 meV per atom below the crystal. That structure has a formation energy of −0.667 eV per atom and 19.2 Å³ per atom, and is listed with 8 atoms in its primitive cell. On its own mesh of k-points, that structure's gap is zero in r²SCAN+rVV10 (a full calculation may find another magnetic order, and a gap that differs by about 1 eV)."]}, "run_times": {"relaxation_and_ground_state": ["The learned potential PET-OMat, first guess at the structure, which DFT may not use (8 atoms): 14 s on 4 vCPUs (AMD EPYC).", "r²SCAN+rVV10 single point, 21 runs (8 atoms): from 9 s (64 k-points, spin-polarised) to 22 s (300 k-points, spin-polarised, light settings) on 4 vCPUs, summing to 5.3 min.", "r²SCAN+rVV10 single point, 19 runs (spin-polarised, light settings): from 8 s (16 atoms, 162 k-points) to 26 s (32 atoms, 128 k-points) on 16 vCPUs (AMD EPYC), summing to 4.2 min.", "r²SCAN+rVV10 relaxation, 10 runs (spin-polarised): from 8 s (8 atoms, 128 k-points, 3 steps) to 42 s (32 atoms, 72 k-points, 8 steps) on 16 vCPUs (AMD EPYC), summing to 3.5 min.", "r²SCAN+rVV10 relaxation (8 atoms, 100 k-points, spin-polarised, 9 steps): 24 s on 4 vCPUs (AMD EPYC).", "r²SCAN+rVV10 single point with band energies (8 atoms, 726 k-points, bands at 164 k-points, spin-polarised): 18 s on 16 vCPUs (AMD EPYC).", "Together these used 2.5 vCPU-hours."]}}